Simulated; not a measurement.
{"formula": "SrCu3P2", "space_group": "C2/m", "property": "plasma frequency and Fermi velocity", "method": {"name": "r²SCAN", "program": "The DFT code and BoltzTraP2 26.3.1", "known_error": "In our tests on 28 metals, its plasma frequencies missed the measured ones by 13% in the median and were mostly too high, most of all in the magnets Fe and FeSn, at 1.7 and 2.6 times the measured."}, "notes": ["BoltzTraP2 interpolated the bands from 783 irreducible k-points. The sums over the Fermi surface are at 300 K, without spin–orbit coupling. The plasma frequency is Drude's, unscreened. All electrons are taken to have one mean free path λ, which isn't calculated. Correlations that make electrons heavier are left out."], "values": {"plasma_frequency_eV": 2.81, "rms_fermi_velocity_1e5_m_per_s": 4.81, "resistivity_times_mean_free_path_1e-16_ohm_m2": 32.2, "lowest_plasma_frequency_eV": 1.7, "highest_plasma_frequency_eV": 3.4, "resistivity_times_mean_free_path_along_best_axis_1e-16_ohm_m2": 21.9, "resistivity_times_mean_free_path_along_worst_axis_1e-16_ohm_m2": 75.9}, "structure": {"cell": {"a": 14.86, "b": 3.945, "c": 7.193, "beta": 113.83}, "sites": [["Sr", "4i", 0.1497, 0, 0.0665], ["Cu", "4i", 0.044, 0, 0.3778], ["Cu", "4i", 0.3127, 0, 0.5569], ["Cu", "4i", 0.4085, 0, 0.3413], ["P", "4i", 0.1879, 0, 0.6744], ["P", "4i", 0.4791, 0, 0.8102]], "relaxed_in": "r²SCAN", "starting_structure": "a calculated one from the Alexandria database"}, "ground_state": {"method": "r²SCAN", "program": "dft", "energy_above_hull_meV_per_atom": 0, "magnetic_order": "none"}, "notes_on_the_results": {"notes": ["The plasma frequency is 3.40 eV along b, 3.03 at 4° from c and 1.70 at 4° from the normal to the bc plane, with a root mean square of 2.81. On their own k-mesh, these sums have 0.21 states per eV and atom at the Fermi level.", "The resistivity times λ is 21.9 × 10⁻¹⁶ Ω m² along b, 29.1 at 8° from c and 75.9 at 8° from the normal to the bc plane, with a harmonic mean of 32.2."]}, "run_times": {"this_property": ["r²SCAN single point with band energies, 5 runs (12 atoms, 240 k-points): from 13 s (bands at 121 k-points) to 30 s (bands at 320 k-points) on 16 vCPUs (AMD EPYC), summing to 1.8 min.", "BoltzTraP2, band interpolation and Boltzmann transport, 3 runs (12 atoms, 4 bands): from 3 s (121 irreducible k-points) to 6 s (783 irreducible k-points) on 4 vCPUs (AMD EPYC), summing to 13 s.", "Together these used 29 vCPU-minutes."]}}